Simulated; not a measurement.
{"material": "amorphous SiO₂/largely crystalline HfO₂ with an oxide layer of 50% Al and 50% Mg, at 3.6×10¹⁴ cations/cm²", "family": "thinner and thicker dipole layers between amorphous silica and largely crystalline hafnia", "design": {"dopant": "Mg", "codopant": "Al", "share": 50, "cations": 4}, "added_cations_1e14_per_cm2": {"Al": 1.81, "Mg": 1.81}, "method": "Learned potentials made this structure. NEP89 quenched the two films, and PET-MAD relaxed them, and then, with every mass set to 25 u, melted the middle of the stack at 5000 K, held it at 3200 K for 4.5 ps, cooled it to 1400 K in 9 ps and then to 100 K, and relaxed it. r²SCAN at 500 eV (PAW, Γ point, dipole correction) then relaxed it for up to 12 steps, towards 0.12 eV/Å. Atoms tagged 0 stayed where the potentials put them, and those tagged 2 moved as one body. The undoped stacks' and crystalline oxides' values were calculated beforehand in the DFT code, with the same PAW files. A threshold shift is the vacuum step of a blank, which is the same stack with a layer of HfO₂, less this stack's. The blank's layer has as many cations as this one. What HSE06 adds to the blank is taken from a blank with eight. No cell was tested for whether bonds still join the silica to the hafnia.", "check_against_measurements": "At this dose the method failed its check. With La, Al and Y, mean shifts from the blank were 0.165 V off, where predicting no shift gives 0.166, though the three came out in the measured order. From the stack with no layer, which wasn't the check's zero, they were 0.05 V off. The measured values were interpolated or scaled from other doses, and the other elements and quantities are unchecked at this one. Measured with Al alone, in other stacks: +40 mV for each 10¹⁴/cm² (Suarez-Segovia et al., IEEE Electron Device Letters), and +0.12 V for 0.56 nm of its oxide (Zheng et al., IEEE Transactions on Electron Devices, 2022). Measured with Mg alone, in other stacks: −0.2 V (Ritzenthaler et al., ICICDT 2015) and −0.5 V (Sato et al., VLSI Symposium 2008), both at unknown doses.", "limits": "There is no silicon channel, gate metal or fixed charge, and the layer was put at the interface by hand. The potentials have no explicit long-range electrostatics. PET-MAD's energies favour large dipoles more than r²SCAN's do, so it probably exaggerates differences between layers. The slab's free faces can set its gap. The melt's height is fixed by an assumed volume for each oxide, which the added thickness mostly repeats.", "note": "This is one small glass. Its step scatters from glass to glass by 0.6 to 1.2 V, depending on the layer, so only the mean of many is a prediction. A state's shares are as the DFT code divides it among the atoms, and another division would give other shares.", "zero_of_the_shifts": "The blank only adds HfO₂ to HfO₂, which should shift nothing, yet its vacuum step lies 0.21 ± 0.05 V from that of the stack with no layer, for an unknown cause. So the zero of these shifts is unsure by about that much, and those from the blank were mostly more negative than the measured ones. This layer's mean shift is negative from the blank and positive from the stack with no layer, so the calculation doesn't show which way it moves a threshold.", "threshold_shift_of_all_cells_V": {"mean": -0.054, "standard_error": 0.075, "cells": 126, "mean_from_the_stack_with_no_layer": 0.156}, "r2SCAN": {"vacuum_step_hafnia_less_silica_eV": -2.451, "slab_gap_eV": 3.54, "highest_filled_state_shares": {"O": 0.95, "Si": 0.04, "Hf": 0.0, "Al": 0.0, "Mg": 0.01}, "lowest_empty_state_shares": {"O": 0.39, "Si": 0.0, "Hf": 0.61, "Al": 0.0, "Mg": 0.0}, "threshold_shift_V": 0.566, "largest_force_left_eV_per_angstrom": 0.324, "dopants": {"Al": {"effective_coordination_number": 3.94, "oxygen_bond_angstrom": 1.773, "share_of_its_oxygens_on_Si": 0.5, "share_of_its_oxygens_on_Hf": 0.5}, "Mg": {"effective_coordination_number": 3.32, "oxygen_bond_angstrom": 1.996, "share_of_its_oxygens_on_Si": 0.83, "share_of_its_oxygens_on_Hf": 0.17}}, "Si_O_Si_bridges": 40, "oxygens_on_one_Si": 16, "O_O_bonds": 0}, "structure_from_the_learned_potentials": {"cell_angstrom": [10.5, 10.5, 28.0], "elements": "O O Si O Si Si Si O O O O Si O O O O O O O Si O Si O Si O Si Si O O Si O Si O O O O O Si O O Si O Si Si O O Si O O O O Si Si O O O Si O Si O O O O O O O O Si O Si Si O Hf O O Hf O Hf O O Hf O Hf O O O O O Hf Hf O O Hf O O O O Hf O O Hf O O O O O O O Hf Hf O O O O Hf O Hf O Hf Hf O O Hf Hf Hf O O Hf O O Hf O Hf O O O O Hf O Hf O O O O O Al Mg O Al O O O Mg", "tags": "011100011011011010010101011011011011110001000101111110110001100010011101221111111222212112211211212112111122122121222221122211212222211122112121111111111", "positions_angstrom": [[1.367, 3.552, 9.206], [1.555, 4.967, 11.264], [7.05, 4.638, 9.717], [6.456, 4.33, 16.753], [2.68, 0.043, 7.411], [1.785, 3.06, 7.71], [7.221, 2.867, 6.095], [4.025, 8.914, 13.398], [9.041, 8.854, 11.046], [1.906, 1.447, 7.643], [5.254, 2.766, 15.188], [3.845, 7.666, 12.399], [5.672, 4.278, 8.798], [9.192, 9.792, 14.235], [2.99, 3.087, 14.031], [3.459, 10.0, 8.757], [6.492, 9.541, 14.244], [0.466, 3.497, 6.785], [2.461, 7.602, 8.737], [3.691, 2.806, 12.533], [6.526, 1.433, 5.694], [9.375, 6.475, 14.078], [8.234, 2.994, 7.447], [8.07, 10.062, 10.543], [9.153, 5.465, 6.717], [5.659, 5.187, 12.502], [6.633, 3.671, 15.209], [6.089, 9.77, 6.928], [8.062, 2.188, 12.521], [5.001, 9.083, 14.678], [8.081, 5.749, 9.035], [0.186, 8.944, 11.048], [2.426, 2.557, 11.519], [5.876, 3.805, 6.308], [4.459, 10.334, 15.538], [0.627, 7.4, 11.179], [4.399, 4.238, 12.183], [1.272, 3.456, 10.816], [10.291, 7.312, 8.03], [7.688, 7.738, 7.505], [4.943, 3.433, 7.618], [7.973, 2.794, 15.201], [8.811, 6.591, 7.838], [9.366, 3.856, 6.565], [3.839, 0.305, 6.263], [3.788, 8.247, 10.885], [5.399, 0.698, 6.66], [5.139, 6.714, 12.641], [10.31, 2.927, 11.29], [6.603, 5.201, 11.184], [10.466, 5.779, 13.088], [1.182, 6.248, 12.125], [8.762, 2.39, 11.106], [5.242, 8.067, 8.718], [7.938, 3.344, 10.085], [2.522, 6.824, 12.824], [3.756, 8.474, 9.289], [8.5, 3.417, 5.175], [6.584, 8.789, 8.095], [3.056, 2.27, 16.619], [6.32, 4.753, 13.983], [1.533, 9.385, 7.114], [3.312, 3.668, 7.408], [7.314, 9.8, 9.144], [10.007, 1.109, 17.302], [0.505, 9.265, 9.507], [5.182, 1.82, 7.85], [10.055, 9.002, 15.384], [8.876, 0.938, 10.352], [3.718, 3.254, 15.44], [1.046, 8.33, 8.293], [0.742, 9.95, 12.118], [8.273, 9.794, 21.29], [4.775, 0.73, 22.818], [6.544, 9.52, 17.287], [10.078, 2.652, 18.743], [1.119, 9.165, 19.181], [5.127, 6.129, 16.706], [9.96, 6.434, 17.733], [4.817, 9.53, 19.158], [1.129, 5.462, 17.187], [10.02, 5.662, 21.009], [1.268, 4.543, 21.294], [3.023, 0.406, 21.006], [3.021, 5.654, 21.0], [10.282, 7.457, 15.051], [10.023, 0.412, 20.998], [8.232, 7.113, 19.324], [1.429, 0.889, 16.629], [6.523, 7.13, 22.391], [1.271, 0.728, 22.819], [7.142, 10.039, 11.886], [4.903, 0.273, 17.402], [1.268, 3.171, 22.769], [3.693, 4.672, 16.3], [0.582, 1.878, 14.968], [4.768, 3.172, 22.772], [9.914, 3.553, 15.203], [3.02, 3.128, 20.812], [8.23, 1.819, 18.978], [6.47, 3.054, 18.606], [8.27, 5.982, 22.825], [2.886, 10.152, 17.535], [8.238, 7.347, 13.374], [0.949, 9.82, 15.442], [4.696, 1.799, 18.815], [10.021, 8.385, 20.812], [6.522, 8.383, 20.808], [6.501, 8.124, 18.73], [10.022, 7.132, 22.397], [4.772, 5.981, 22.814], [7.002, 6.693, 17.271], [10.023, 3.136, 20.811], [8.127, 4.372, 19.091], [3.023, 7.127, 22.387], [3.022, 8.38, 20.804], [10.023, 1.879, 22.392], [6.524, 0.411, 21.001], [6.523, 1.877, 22.396], [3.141, 3.051, 18.711], [8.326, 9.623, 19.162], [8.273, 0.729, 22.818], [1.272, 9.794, 21.29], [3.022, 1.877, 22.397], [9.86, 8.239, 18.719], [1.47, 4.403, 18.961], [8.271, 8.424, 22.764], [2.978, 8.485, 18.637], [4.771, 8.422, 22.762], [8.274, 3.17, 22.766], [4.771, 4.539, 21.294], [6.523, 5.658, 21.002], [8.272, 4.546, 21.296], [4.957, 7.644, 15.511], [9.354, 9.108, 16.877], [4.706, 7.14, 18.375], [1.274, 8.422, 22.763], [4.773, 9.793, 21.29], [2.167, 7.105, 17.489], [8.141, 0.351, 17.539], [1.274, 5.981, 22.82], [1.459, 1.818, 18.625], [6.517, 3.132, 20.815], [8.833, 5.26, 14.967], [4.73, 1.634, 12.524], [8.314, 5.808, 18.079], [6.471, 1.096, 12.918], [6.545, 1.547, 17.188], [7.839, 9.024, 13.24], [4.796, 4.302, 19.1], [9.943, 3.844, 17.196], [1.062, 4.7, 15.444], [0.335, 0.443, 13.63]]}, "structure_after_r2SCAN": {"cell_angstrom": [10.5, 10.5, 28.0], "elements": "O O Si O Si Si Si O O O O Si O O O O O O O Si O Si O Si O Si Si O O Si O Si O O O O O Si O O Si O Si Si O O Si O O O O Si Si O O O Si O Si O O O O O O O O Si O Si Si O Hf O O Hf O Hf O O Hf O Hf O O O O O Hf Hf O O Hf O O O O Hf O O Hf O O O O O O O Hf Hf O O O O Hf O Hf O Hf Hf O O Hf Hf Hf O O Hf O O Hf O Hf O O O O Hf O Hf O O O O O Al Mg O Al O O O Mg", "tags": "011100011011011010010101011011011011110001000101111110110001100010011101221111111222212112211211212112111122122121222221122211212222211122112121111111111", "positions_angstrom": [[1.367, 3.552, 9.206], [1.235, 5.2, 11.187], [6.966, 4.772, 9.726], [6.26, 4.908, 16.601], [2.68, 0.043, 7.411], [1.785, 3.06, 7.71], [7.221, 2.867, 6.095], [3.727, 9.088, 13.398], [8.97, 9.101, 11.061], [1.906, 1.447, 7.643], [5.14, 3.328, 15.047], [3.689, 7.809, 12.43], [5.672, 4.278, 8.798], [8.91, 10.145, 14.026], [2.881, 3.589, 13.93], [3.459, 10.0, 8.757], [6.24, 9.677, 14.118], [0.466, 3.497, 6.785], [2.461, 7.602, 8.737], [3.66, 3.167, 12.5], [6.526, 1.433, 5.694], [9.181, 6.852, 14.044], [8.234, 2.994, 7.447], [7.984, 10.243, 10.501], [9.153, 5.465, 6.717], [5.608, 5.517, 12.387], [6.553, 4.17, 15.118], [6.089, 9.77, 6.928], [8.308, 2.094, 12.6], [4.737, 9.366, 14.644], [8.081, 5.749, 9.035], [0.112, 9.238, 11.077], [2.405, 2.852, 11.515], [5.876, 3.805, 6.308], [4.317, 10.765, 15.332], [0.517, 7.744, 11.541], [4.349, 4.572, 12.048], [1.208, 3.64, 10.792], [10.291, 7.312, 8.03], [7.688, 7.738, 7.505], [4.943, 3.433, 7.618], [7.879, 3.242, 15.184], [8.811, 6.591, 7.838], [9.366, 3.856, 6.565], [3.839, 0.305, 6.263], [3.688, 8.318, 10.892], [5.399, 0.698, 6.66], [5.068, 7.004, 12.702], [10.28, 3.02, 11.27], [6.475, 5.598, 11.03], [10.268, 5.915, 13.193], [1.029, 6.408, 12.212], [8.742, 2.496, 11.096], [5.242, 8.067, 8.718], [7.752, 3.508, 10.351], [2.458, 6.818, 12.855], [3.756, 8.474, 9.289], [8.5, 3.417, 5.175], [6.584, 8.789, 8.095], [3.013, 2.525, 16.395], [6.427, 5.028, 13.724], [1.533, 9.385, 7.114], [3.312, 3.668, 7.408], [7.314, 9.8, 9.144], [9.856, 1.596, 17.237], [0.505, 9.265, 9.507], [5.182, 1.82, 7.85], [9.805, 9.469, 15.204], [8.73, 1.137, 10.215], [3.593, 3.664, 15.353], [1.046, 8.33, 8.293], [0.52, 10.458, 11.989], [8.041, 10.546, 21.076], [4.543, 1.482, 22.604], [6.309, 10.205, 17.073], [9.953, 3.237, 18.576], [0.907, 9.766, 18.936], [4.756, 6.583, 16.949], [9.754, 7.112, 17.581], [4.571, 10.269, 18.941], [0.875, 6.067, 17.072], [9.788, 6.414, 20.795], [1.036, 5.295, 21.08], [2.791, 1.158, 20.792], [2.789, 6.405, 20.786], [10.112, 7.916, 14.885], [9.791, 1.163, 20.784], [8.014, 7.841, 19.138], [1.2, 1.364, 16.407], [6.29, 7.881, 22.177], [1.038, 1.48, 22.605], [6.966, 10.275, 11.772], [4.616, 0.937, 17.16], [1.036, 3.922, 22.555], [3.446, 4.916, 16.466], [0.321, 2.344, 14.778], [4.535, 3.924, 22.558], [9.827, 4.115, 15.016], [2.788, 3.88, 20.598], [8.032, 2.521, 18.736], [6.293, 3.714, 18.43], [8.038, 6.734, 22.611], [2.666, 10.644, 17.283], [8.068, 7.587, 13.202], [0.69, 10.248, 15.384], [4.478, 2.534, 18.663], [9.789, 9.137, 20.598], [6.289, 9.135, 20.594], [6.28, 8.845, 18.535], [9.79, 7.884, 22.183], [4.54, 6.732, 22.6], [6.652, 7.278, 17.208], [9.791, 3.887, 20.597], [7.894, 5.098, 18.91], [2.791, 7.879, 22.173], [2.79, 9.131, 20.59], [9.791, 2.63, 22.178], [6.291, 1.162, 20.787], [6.291, 2.628, 22.182], [2.963, 3.744, 18.412], [8.094, 10.358, 18.948], [8.041, 1.48, 22.604], [1.04, 10.545, 21.076], [2.79, 2.628, 22.183], [9.601, 8.958, 18.514], [1.193, 5.037, 18.827], [8.039, 9.176, 22.55], [2.794, 9.074, 18.462], [4.539, 9.173, 22.548], [8.042, 3.922, 22.552], [4.539, 5.291, 21.08], [6.291, 6.41, 20.788], [8.04, 5.297, 21.082], [4.588, 8.038, 15.631], [9.002, 9.651, 16.64], [4.525, 7.813, 18.517], [1.042, 9.174, 22.549], [4.541, 10.545, 21.076], [2.224, 7.474, 17.392], [7.896, 1.046, 17.287], [1.042, 6.733, 22.606], [1.346, 2.472, 18.364], [6.285, 3.883, 20.601], [8.631, 5.781, 15.093], [4.733, 2.026, 12.573], [8.078, 6.522, 17.915], [6.413, 1.299, 12.901], [6.274, 2.203, 17.042], [7.597, 9.236, 13.118], [4.614, 5.101, 18.85], [9.802, 4.377, 17.028], [1.011, 5.152, 15.396], [-0.336, 1.116, 13.24]]}, "run_times": ["melt and quench of 2 cells with the learned potential PET-MAD, 64 runs (153 atoms): 1,910 to 5,342 s each on 4 vCPUs (AMD EPYC, Intel Xeon).", "r²SCAN relaxation, 128 runs (153 atoms): 105 to 599 s each on 16 vCPUs (AMD EPYC, Intel Xeon).", "HSE06 single point, 3 runs (153 atoms): 315 to 392 s each on 16 vCPUs (AMD EPYC)."]}